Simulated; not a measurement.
{"formula": "Cu2Ge", "space_group": "Pnma", "property": "relaxed structure and formation energy", "method": {"name": "r²SCAN", "program": "dft", "known_error": "On alloys and other crystals with few anions or none in our tests, it missed measured formation enthalpies by 0.05 eV per atom and volumes by 1.5% on average. Its competing phases and elements may have used any of our builds. Put on one zero, their energies agreed within 0.13 meV per atom in nine of ten, but about one magnetic run in fifty ended in another state."}, "notes": ["A learned potential took the relaxation's first steps, and DFT finished it. No distortion of lower symmetry was looked for, except any that an order of spins or orbitals brings, so the crystal may be unstable against one.", "The hull is built from a list of measured and predicted phases of these elements, in the same method. Most of those were relaxed by a learned potential and then loosely by DFT, which in a few left the potential's cell as it was.", "In our tests the cohesive energies of 22 transition metals missed by 0.4 eV per atom on average, and a compound carries its elements' errors in proportion.", "The states at the Fermi level are averaged over about 0.1 eV.", "A label such as Cu1 counts that element's sites, in the structure's order.", "The formation energy is relative to fcc Cu and diamond Ge."], "structure": {"cell": {"a": 5.782, "b": 3.649, "c": 7.519}, "sites": [["Cu", "4c", 0.1141, 0.25, 0.2386], ["Cu", "4c", 0.1149, 0.25, 0.5844], ["Ge", "4c", 0.166, 0.25, 0.9103]], "relaxed_in": "r²SCAN", "before_relaxation": {"source": "a calculated one from the Alexandria database", "space_group": "Pnma", "cell": {"a": 5.852, "b": 3.7, "c": 7.602}, "sites": [["Cu", "4c", 0.1152, 0.25, 0.2406], ["Cu", "4c", 0.1173, 0.25, 0.5849], ["Ge", "4c", 0.1639, 0.25, 0.912]]}}, "values": {"formation_energy_eV_per_atom": 0.117, "energy_above_hull_meV_per_atom": 117, "cohesive_energy_eV_per_atom": 3.77, "band_gap_eV": 0.0, "states_at_fermi_level_per_eV_per_atom": 0.29, "unenhanced_sommerfeld_coefficient_mJ_per_K2_per_mol_of_atoms": 0.68, "density_g_per_cm3": 8.36, "volume_Å3_per_atom": 13.22, "magnetic_order": "none", "dimensions_of_bonding": 3, "is_polar": false, "nearest_neighbours_Å": {"Cu–Ge": 2.47}, "neighbours": {"Cu1": "5 Ge (1 at 2.49, 2 at 2.57 and 2 at 2.68 Å) and 7 Cu at 2.60 to 2.90 Å [cuboctahedron]", "Cu2": "5 Ge (4 at 2.47 to 2.60 and 1 at 3.19 Å) and 7 Cu at 2.59 to 2.67 Å", "Ge": "10 Cu (9 at 2.47 to 2.68 and 1 at 3.19 Å) and 2 Ge at 2.97 Å"}, "lowest_mixture_of_other_formulas": [{"formula": "Cu", "share_of_atoms": 0.667}, {"formula": "Ge", "share_of_atoms": 0.333}], "energy_above_that_mixture_meV_per_atom": 117}, "notes_on_the_results": {"notes": ["Another structure of this formula, one from Alexandria in space group P4/nmm, lies 36 meV per atom below the crystal. That structure has a formation energy of 0.081 eV per atom and 13.6 Å³ per atom, and is listed with 6 atoms in its primitive cell. On its own mesh of k-points, that structure's gap is zero in r²SCAN.", "No lower state came from starting with parallel spins."]}, "run_times": {"relaxation_and_ground_state": ["The learned potential PET-MAD, first guess at the structure, which DFT may not use (12 atoms): 16 s on 4 vCPUs (AMD EPYC).", "r²SCAN single point, 5 runs (12 atoms): from 4 s (200 k-points, light settings) to 49 s (200 k-points, spin-polarised, light settings) on 4 vCPUs, summing to 1.7 min.", "r²SCAN relaxation (12 atoms, 240 k-points, 8 steps): 21 s on 4 vCPUs (AMD EPYC 9R45).", "r²SCAN relaxation (12 atoms, 600 k-points, 4 steps): 3 s on one H100 GPU.", "r²SCAN single point with band energies (12 atoms, 280 k-points, bands at 244 k-points): 37 s on 4 vCPUs (Intel Xeon 6975P-C).", "Together these used 12 vCPU-minutes and 3 s of an H100."]}}